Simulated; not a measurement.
{"formula": "C4H16Mn2N2O14P2", "space_group": "P2_1/c", "property": "orbital make-up of the electronic states", "method": {"name": "r²SCAN+U+rVV10 (U = 1.7 eV on Mn), with Löwdin's projections of the states", "program": "our DFT code", "known_error": "In our tests on eleven compounds of Cr to Ni, VASP's U, which acts on other orbitals than our DFT code's, gave the d states 1 to 9 points more of the valence edge, in one made the lowest empty state another band's, and moved the d states' centre up by up to 0.4 eV and the anion's p down by up to 0.6 in the five where those were compared, while another choice of orbitals often changes a share by 10 to 60% of itself."}, "notes": ["Our DFT code projects the states on free atoms' orbitals, made orthogonal by Löwdin's method, and our own script averages over energy, so counts and shares are approximate.", "A shell's centre is the mean energy of the middle 80% of its filled states, over all its element's atoms, and its marks are the means around their 10% and 90% points. Its count includes its share of the bonds, so a formally empty shell has one too.", "Energies are from the valence-band top, and states are counted down to −12 eV. A shell may have gaps between its marks, so its centre is a mean and needn't be a level. Weight in a distant band can pull a mark far out, and the centre too.", "The U lowers the filled states of the shell that it acts on and raises the empty ones, so these figures depend on its size.", "The shares of the highest filled and the lowest empty state are means over any states that are degenerate with them. Those within 0.3 eV can differ, since a flatter band nearby can outweigh that state.", "The rest of the states lies in shells that aren't named, such as most elements' outer s, or in no orbital, as between the atoms. Most metals' empty p shells aren't projected on, so their neighbours' counts and shares take in part of that weight.", "The remaining notes are on the crystal's structure and ground state.", "In our tests on oxides of divalent Mn or Ni, the gap in r²SCAN with a U was mostly too narrow, by up to 1.8 eV.", "r²SCAN+U+rVV10 can choose the wrong magnetic order, or give one to a crystal that really has none."], "caution": "Some of these results are doubtful; see the notes after them.", "values": {"filled_shells": {"N 2p": {"electrons_per_atom": 3.9, "centre_eV": -8.27, "lower_mark_eV": -10.3, "upper_mark_eV": -4.9}, "H 1s": {"electrons_per_atom": 0.5, "centre_eV": -7.63, "lower_mark_eV": -10.4, "upper_mark_eV": -4.4}, "Mn 3d": {"electrons_per_atom": 5.2, "centre_eV": -1.88, "lower_mark_eV": -4.6, "upper_mark_eV": -0.1}, "C 2p": {"electrons_per_atom": 2.2, "centre_eV": -6.62, "lower_mark_eV": -9.6, "upper_mark_eV": -4.1}, "P 3p": {"electrons_per_atom": 1.1, "centre_eV": -6.16, "lower_mark_eV": -8.7, "upper_mark_eV": -3.4}, "O 2p": {"electrons_per_atom": 5.0, "centre_eV": -4.4, "lower_mark_eV": -8.3, "upper_mark_eV": -1.9}}, "shares_within_0.3_eV_of_the_valence_band_top_percent": {"Mn 3d": 59, "O 2p": 36, "the rest": 4}, "shares_within_0.3_eV_of_the_conduction_band_bottom_percent": {"C 2p": 46, "O 2p": 45, "H 1s": 2, "Mn 3d": 1, "N 2p": 1, "the rest": 5}, "shares_of_the_highest_filled_state_percent": {"Mn 3d": 57, "O 2p": 38, "P 3p": 1, "the rest": 4}, "shares_of_the_lowest_empty_state_percent": {"C 2p": 46, "O 2p": 44, "H 1s": 3, "Mn 3d": 1, "N 2p": 1, "the rest": 6}}, "structure": {"cell": {"a": 5.314, "b": 8.83, "c": 15.43, "beta": 102.1}, "sites": [["N", "4e", 0.0532, 0.073, 0.1166], ["H", "4e", -0.0007, 0.1839, 0.1022], ["H", "4e", 0.0898, 0.516, 0.3585], ["H", "4e", 0.1638, 0.6217, 0.5573], ["H", "4e", 0.208, 0.079, 0.1705], ["H", "4e", 0.281, 0.0525, 0.0221], ["H", "4e", 0.3392, 0.656, 0.8777], ["H", "4e", 0.4307, 0.1816, 0.4493], ["H", "4e", 0.3661, 0.7325, 0.7922], ["Mn", "4e", 0.2987, 0.5027, 0.1823], ["C", "4e", 0.0948, 0.5566, 0.9865], ["C", "4e", 0.1151, 0.5043, 0.5386], ["P", "4e", 0.1893, 0.2345, 0.3212], ["O", "4e", 0.0398, 0.608, 0.9087], ["O", "4e", 0.098, 0.7032, 0.2068], ["O", "4e", 0.2549, 0.1019, 0.8009], ["O", "4e", 0.2899, 0.5894, 0.0439], ["O", "4e", 0.254, 0.2191, 0.4272], ["O", "4e", 0.3502, 0.1199, 0.2827], ["O", "4e", 0.4712, 0.6965, 0.8484]], "relaxed_in": "r²SCAN+U+rVV10 (U = 1.7 eV on Mn)", "starting_structure": "a measured one from the Crystallography Open Database"}, "ground_state": {"method": "r²SCAN+U+rVV10", "program": "our DFT code", "energy_above_hull_meV_per_atom": 56, "magnetic_order": "antiferromagnetic"}, "notes_on_the_results": {"notes": ["What a shell has below the lowest energy that is counted, as in the 2s bands of N, O and F, is left out, so its count can be short. That limit may run through a band here, so the marks and centres of N 2p and H 1s may depend on it."]}, "run_times": {"this_property": ["Our DFT code, r²SCAN+U+rVV10 single point with density of states (160 atoms, 3×3×3 k-mesh, 168-point k-mesh for the density of states, spin-polarised): 28 min on 16 vCPUs (AMD EPYC)."]}}